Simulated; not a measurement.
{"formula": "Y2Fe14B", "space_group": "P4_2/mnm", "property": "relaxed structure and ground state", "method": {"name": "r²SCAN+D4", "program": "dft", "in_general": "The crystal is relaxed with density functional theory in a plane-wave PAW code, using r²SCAN+D4, with spin. That is r²SCAN, a meta-GGA functional, with the D4 correction for dispersion forces. DFT starts from a learned potential's guess (PET-MAD or PET-OMat) where that lies near the starting structure, and from the starting structure too where the guess goes far. A few collinear magnetic orders are tried wherever a moment survives, and the relaxation keeps the starting symmetry unless such an order lowers it. All this is at 0 K, for perfectly ordered crystals, without zero-point energy, spin–orbit coupling or a Hubbard U. D4 adds an attraction between pairs of atoms, whose strength goes by their elements, their numbers of neighbours and their estimated charges, and a term for triples. For many elements the pairs' strength can change abruptly with the number of neighbours, which put steps of up to 40 meV per atom in the energies of their measured crystals as we scaled the cells. Such steps turned up with Be, Na, Mg, K, Ca, Cr, Mn, Fe, Co, Ni, Rb, Sr, Tc, Ru, Pd, In, Sn, Cs, Ba, Eu, Re, Os, Tl and Pb, though seldom with some of them. Smaller ones, of up to about 7 meV per atom, also turned up with some of the other elements, most often Mo and W.", "caveats": ["In our tests, without D4, r²SCAN made most magnetic metals' net moments too large, a few by over half. A weak moment can be several times too large, and even a large one may not be real.", "r²SCAN puts the magnetic metals Cr, Fe and Co too low in energy beside many of their compounds, so one that has been made can seem unstable, most of all where that element is among its competing phases. In our tests, the formation energies of CoSb, Co₂P, Zr₂Co, HfCo₂, FeGe, FeSi and Cr₃Si lay about 0.1 to 0.2 eV per atom above measured ones, but those of Pt's alloys with Cr or Fe (CrPt₃, FePt, FePt₃ and Fe₃Pt) lay about as far below."]}, "notes": ["r²SCAN puts the magnetic metals Cr, Fe and Co too low in energy beside many of their compounds, so one that has been made can seem unstable, most of all where that element is among its competing phases. In our tests, the formation energies of CoSb, Co₂P, Zr₂Co, HfCo₂, FeGe, FeSi and Cr₃Si lay about 0.1 to 0.2 eV per atom above measured ones, but those of Pt's alloys with Cr or Fe (CrPt₃, FePt, FePt₃ and Fe₃Pt) lay about as far below.", "In our tests, without D4, r²SCAN made most magnetic metals' net moments too large, a few by over half. A weak moment can be several times too large, and even a large one may not be real.", "The dispersion term of r²SCAN+D4 can change abruptly with an atom's number of neighbours. As we scaled measured crystals' cells, this put steps of up to 39 meV per atom in the energies of some with Fe. We didn't check this crystal or its elements' references for such a step. One could make its cell and energy wrong."], "structure": {"cell": {"a": 8.709, "c": 11.954}, "sites": [["Y", "4f", 0.1432, 0.1432, 0], ["Y", "4g", 0.2666, 0.7334, 0], ["Fe", "4c", 0, 0.5, 0], ["Fe", "4e", 0, 0, 0.383], ["Fe", "8j", 0.1835, 0.1835, 0.2539], ["Fe", "8j", 0.4023, 0.4023, 0.2995], ["Fe", "16k", 0.0358, 0.6398, 0.1751], ["Fe", "16k", 0.0656, 0.7263, 0.3719], ["B", "4f", 0.3764, 0.3764, 0]], "relaxed_in": "r²SCAN+D4", "starting_structure": "a measured one from the Crystallography Open Database", "before_relaxation": {"space_group": "P4_2/mnm", "cell": {"a": 8.758, "c": 12.005}, "sites": [["Y", "4f", 0.143, 0.143, 0], ["Y", "4g", 0.27, 0.73, 0], ["Fe", "4c", 0, 0.5, 0], ["Fe", "4e", 0, 0, 0.385], ["Fe", "8j", 0.182, 0.182, 0.254], ["Fe", "8j", 0.402, 0.402, 0.295], ["Fe", "16k", 0.037, 0.64, 0.176], ["Fe", "16k", 0.067, 0.724, 0.372], ["B", "4f", 0.377, 0.377, 0]]}}, "values": {"volume_Å3_per_atom": 13.33, "density_g_per_cm3": 7.11, "formation_energy_eV_per_atom": -0.087, "band_gap_eV": 0.0, "magnetic_order": "ferromagnetic", "net_spin_moment_μB_per_formula_unit": 32.97, "largest_atomic_spin_moment_μB": 2.95}, "measured": ["Measured at an unlisted temperature: a = 8.758 Å and c = 12.005 Å (Journal of the Less Common Metals, 1987; COD 1008997). The relaxed volume is 1.5% smaller. In the measured cell, the relaxed fractional coordinates put every atom within 0.06 Å of its measured place."], "notes_on_the_results": {"notes": ["Relaxed Y₂Fe₁₄B: space group P4_2/mnm, 68 atoms in the primitive cell, 13.33 Å³ per atom, 7.11 g/cm³", "Neighbours: Y1 has 1 B at 2.87 Å, 16 Fe at 3.05 to 3.35 Å and 3 Y (1 at 3.53 and 2 at 3.73 Å). Y2 has 16 Fe at 3.01 to 3.20 Å, 2 B at 3.25 Å and 2 Y at 3.73 Å. Fe1 has 8 Fe (4 at 2.44 and 4 at 2.56 Å) and 4 Y (2 at 3.09 and 2 at 3.35 Å). Fe2 has 2 B at 2.07 Å (95° apart), 9 Fe at 2.45 to 2.80 Å and 2 Y at 3.20 Å. Fe3 has 12 Fe at 2.62 to 2.75 Å and 2 Y at 3.01 and 3.08 Å. Fe4 has 9 Fe at 2.37 to 2.75 Å and 3 Y (1 at 3.17 and 2 at 3.21 Å). Fe5 has 10 Fe at 2.37 to 2.63 Å and 2 Y at 3.01 and 3.22 Å [icosahedron]. Fe6 has 1 B at 2.08 Å, 9 Fe at 2.44 to 2.70 Å and 2 Y at 3.04 and 3.05 Å. B has 6 Fe (2 at 2.07 and 4 at 2.08 Å) and 3 Y (1 at 2.87 and 2 at 3.25 Å).", "Formation energy: −0.087 eV per atom, from hcp Y (space group P6_3/mmc, ferromagnetic in r²SCAN+D4, unlike the real metal; the moments lower it by about 40 meV per atom), ferromagnetic bcc Fe (space group Im-3m) and α-rhombohedral B (space group R-3m).", "Magnetism: ferromagnetic, with a net moment of 32.97 μB per formula unit (μ₀M = 1.696 T). The moments within atomic spheres, whose radii are about 0.4 of each atom's shortest bond and so grow with it, are Y1 −0.35, Y2 −0.39, Fe1 2.74, Fe2 2.29, Fe3 2.95, Fe4 2.61, Fe5 2.64, Fe6 2.49, B −0.24 μB. The opposed moments on Y are too small to count in the order's name, and over 0.5 μB they would make it ferrimagnetic.", "This is the lowest state found from 25 collinear starts. On the structure relaxed from parallel spins, rougher runs with fewer k-points give the states these energies in meV per Fe, by the share of pairs that are opposed: parallel, 0; none of Fe4–Fe5 at 2.37 Å, 1/4 of Fe1–Fe5 at 2.44 Å, none of Fe2–Fe6 at 2.45 Å and none of Fe3–Fe5 at 2.62 Å, +34; none of Fe4–Fe5 at 2.37 Å, all of Fe1–Fe5 at 2.44 Å, none of Fe2–Fe6 at 2.45 Å and none of Fe3–Fe5 at 2.62 Å, +76; all of Fe4–Fe5 at 2.37 Å, none of Fe1–Fe5 at 2.44 Å, none of Fe2–Fe6 at 2.45 Å and none of Fe3–Fe5 at 2.62 Å, +140. With each relaxed and with the full k-points, the best other state lies 32 meV per Fe higher. The list leaves out further states, from +194 up.", "Band gap (r²SCAN+D4): none, so it is a metal. The density of states at the Fermi level, averaged over about 0.1 eV, is 0.33 per eV per atom. Its spin polarisation is 3%, in favour of the minority spin."]}, "run_times": {"this_calculation": ["The learned potential PET-OMat, first guess at the structure, which DFT may not use (68 atoms): 11 s on 4 vCPUs (AMD EPYC).", "r²SCAN+D4 single point, 3 runs (68 atoms, spin-polarised): from 97 s (18 k-points) to 2.5 min (36 k-points, light settings) on 16 vCPUs (AMD EPYC), summing to 6.1 min.", "r²SCAN+D4 single point, 2 runs (68 atoms, 36 k-points, spin-polarised, light settings): 27 to 28 min each on 32 vCPUs.", "r²SCAN+D4 relaxation, 2 runs (68 atoms, 54 k-points, spin-polarised): 2.4 min (6 steps) and 3.1 min (7 steps) on 16 vCPUs (AMD EPYC).", "r²SCAN+D4 relaxation (136 atoms, 32 k-points, spin-polarised, 5 steps): 15 min on 32 vCPUs (Intel Xeon).", "r²SCAN+D4 single point, 22 runs: from 20 s (68 atoms, 36 k-points, light settings) to 4.0 min (136 atoms, 18 k-points, spin-polarised, light settings) on 16 vCPUs, summing to 32 min.", "r²SCAN+D4 single point (136 atoms, 64 k-points, spin-polarised): 4.4 min on 32 vCPUs (AMD EPYC).", "r²SCAN+D4 single point, with its SCF unconverged, 2 runs (68 atoms, 36 k-points, spin-polarised, light settings): 9.1 to 9.2 min each on 16 vCPUs (AMD EPYC).", "r²SCAN+D4 single point with band energies (68 atoms, 96 k-points, bands at 39 k-points, spin-polarised): 3.7 min on 16 vCPUs (Intel Xeon).", "Together these used 57 vCPU-hours."]}}